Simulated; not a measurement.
{"property": "core-level binding energies and their shifts (XPS)", "surface": "bare Pt(111)", "species": "SiH4 (silane), after a reaction on the surface. It is split into SiH (bonded to the surface's Pt) and 3 × H (bonded to the surface's Pt). Within the adsorbate 3 Si–H bonds opened.", "structure_from": "r²SCAN+rVV10 in our DFT code relaxed it, after a search with a learned potential. That search was for the whole adsorbate and met this product on the way, so other products may lie lower, and the barrier to it wasn't calculated. In that functional it lies at -3.85 eV from the clean slab and the free adsorbate.", "series": ["Core levels of the products of the adsorption of the hydrides of Si, P, S and Cl on bare Pt(111), changing the element", "Core levels of the products of the adsorption of the chlorosilanes on bare Pt(111), changing the number of Cl", "Core levels of the products of the adsorption of the methylsilanes on bare Pt(111), changing the number of methyl groups", "Core levels of the products of the adsorption of the dimethylaminosilanes on bare Pt(111), changing the number of amino groups", "Core levels of the products of the adsorption of the compounds SiX4 on bare Pt(111), changing the ligands", "Core levels of the products of the adsorption of the compounds MH4 on bare Pt(111), changing the central atom M", "Core levels of the products of the adsorption of SiH4 on the close-packed faces of bare metals, changing the metal"], "slab": "The slab was cut from the bulk crystal, with 4 atomic layers. The lowest 2 are held at the bulk's places. Here its cell has 64 Pt, Si and 4 H in all, on 1.07 nm², which makes 0.94 of the added species per nm².", "definition": "A binding energy is the energy that takes one electron out of that atom's core shell, with the other electrons relaxed and the nuclei held, as in the main line of an X-ray photoelectron spectrum (XPS). It counts from the Fermi level. For a shift from a gas, the clean face's work function is added. A shift is this line less the other, so that a positive one is a higher binding energy. Its initial-state part is the change in the depth of the shell's Kohn–Sham level without a hole, and its final-state part is the rest, which is negative where the hole is better screened. Satellites, multiplets and vibrations are left out.", "method": "Plane-wave PAW DFT in VASP 6.6.1, in r²SCAN, RPBE and PBEsol, all on that one structure, with a cutoff of 450 eV, real-space projectors, Gaussian smearing of 0.15 eV, a Γ-centred 3×3 mesh, and the Coulomb kernel cut off across the vacuum. The PAW files are Pt, Si_GW and H. Each energy is the difference of two self-consistent total energies, with and without the hole (ΔSCF). The hole is spherical and has no spin, and the rest of the core is frozen. The runs have no spin. The electron goes to the Fermi level. Our own classical correction, for a charge and its mirror image with the calculated dipole, takes out the repulsion of the hole's periodic images. Charges are Bader's, from critic2, and count the hole's own. They're only a rough guide to a shift, since a hole makes its atom's basin swell, and the border between two atoms of one element moves easily. So a species' gain of Bader electrons overstates what the hole draws from the slab, most of all where its atom is bonded to the surface. A bond here is a distance within about 0.4 Å of the sum of two covalent radii. For H that is 0.3 Å, so a line's fragment may be named without an H that bridges to the surface.", "scale": "The calculation gives only differences, so each functional is made to match one measured line of each element, which no shift depends on: Si 2p3/2 at 107.1 eV in SiH4 gas (our estimate from the 107.3 eV that Ozaki et al., 2016 give for Si 2p, which we take for the doublet's centre); Pt 4f7/2 at 71.07 eV from the Fermi level in platinum (as given by NIST Technical Note 1289).", "known_errors": "Our lab check was on faces of metals, clean and with atoms or small molecules. r²SCAN missed 19 measured shifts of the substrate's own top atoms by 0.07 eV on average, or 20% of their mean size (RPBE by 0.06 eV and PBEsol by 0.06 eV), and by 0.1 at most, and had the right sign in 15 of the 15 of 0.2 eV or more. It missed 34 binding energies by 0.20 eV on average, or 0.05% (RPBE by 0.26 eV and PBEsol by 0.27 eV), and by 0.7 at most. In a change of those from one species or surface to another it missed by 0.29 eV, or 23% of the changes' mean size. That met our own marks. It had no case like this one, with such a species on this sort of substrate, so these values' errors may be larger. On the molecules by which we chose the PAW files, r²SCAN's shifts differed on average from those of all-electron PySCF, whose whole core relaxes, by 0.18 eV for Si (7%; 6 molecules; 0.11 eV in the final-state part alone) and 0.03 eV for Pt (2%; 3 molecules; 0.05 eV in the final-state part alone). In tests on Al, Cu or Ru, a line moved by 0.02 eV on average and 0.07 at most with the holes twice as far apart, at the same coverage (6 holes, in PBEsol); by 0.01 eV on average and 0.02 at most with a finer k-mesh (6 holes, in PBEsol); by 0.04 eV on average and 0.14 at most with a cutoff of 600 eV and exact projectors (6 holes, in r²SCAN). At the top of a tall species the holes' distance moved one by 0.11 eV. No thicker slab of a metal was tested. No shift of a surface species from a free molecule was checked against measurements, and such a one also has the error of the face's vacuum level. The lines are for this coverage, and include the field of the species in the other cells. In three PBEsol tests outside metals, a quarter of the coverage moved a line by 0.14 to 0.37 eV, or 14 to 27% of the species' change to the vacuum level. A line also depends on its structure: bonds 0.02 Å shorter moved one molecule's Hf 4f by 0.22 eV.", "substrate": {"about": "Its own lines are of a hole in a supercell of 64 atoms of the bulk crystal, at the slab's calculated lattice. The scales' crystals have lattices of their own, so even a pure metal's line can differ a little from the one that sets its scale.", "binding_energy_eV": {"Pt 4f7/2": {"r²SCAN": 71.06, "RPBE": 71.06, "PBEsol": 71.06}}, "clean_face's_work_function_eV": {"r²SCAN": 5.79, "RPBE": 5.53, "PBEsol": 5.84}, "work_function_with_the_species_in_r²SCAN_eV": 5.27}, "lines": [{"line": "Si 2p3/2", "atom": "Si1", "which_is": "Si in SiH, bonded to H, and to 3 Pt of the surface", "atoms_like_it_with_itself": 1, "bond_lengths_ang": {"H": [1.48], "surface Pt": [2.27, 2.28, 2.28]}, "height_over_the_clean_face's_outermost_heavy_atom_ang": 1.7, "binding_energy_eV": {"r²SCAN": 99.67, "RPBE": 99.7, "PBEsol": 99.78}, "shifts": [{"from": "free SiH4's Si bonded to 4 H", "eV": {"r²SCAN": -1.64, "RPBE": -1.87, "PBEsol": -1.48}, "initial-state_part_in_r²SCAN_eV": 2.27, "final-state_part_in_r²SCAN_eV": -3.91}], "in_r²SCAN": {"bader_charge_without_and_with_the_hole_e": [2.11, 0.76], "species'_gain_of_bader_electrons_with_the_hole": 2.01, "correction_for_the_hole's_images_already_included_eV": 0.0}}, {"line": "Pt 4f7/2", "atom": "Pt2", "which_is": "surface Pt bonded to H and 9 Pt, and to Si of the species", "atoms_like_it_with_itself": 2, "bond_lengths_ang": {"H": [1.84], "Pt": "2.79 to 2.87", "species Si": [2.28]}, "height_over_the_clean_face's_outermost_heavy_atom_ang": 0.1, "binding_energy_eV": {"r²SCAN": 71.61, "RPBE": 71.53, "PBEsol": 71.49}, "shifts": [{"from": "the substrate's own line", "eV": {"r²SCAN": 0.55, "RPBE": 0.47, "PBEsol": 0.43}, "initial-state_part_in_r²SCAN_eV": 0.06, "final-state_part_in_r²SCAN_eV": 0.49}], "in_r²SCAN": {"bader_charge_without_and_with_the_hole_e": [-0.43, -0.28], "correction_for_the_hole's_images_already_included_eV": 0.0}}, {"line": "Pt 4f7/2", "atom": "Pt3", "which_is": "surface Pt bonded to 2 H and 9 Pt", "atoms_like_it_with_itself": 1, "bond_lengths_ang": {"H": [1.86, 1.87], "Pt": "2.73 to 2.87"}, "height_over_the_clean_face's_outermost_heavy_atom_ang": 0.1, "binding_energy_eV": {"r²SCAN": 71.03, "RPBE": 71.0, "PBEsol": 70.98}, "shifts": [{"from": "the substrate's own line", "eV": {"r²SCAN": -0.03, "RPBE": -0.07, "PBEsol": -0.09}, "initial-state_part_in_r²SCAN_eV": -0.31, "final-state_part_in_r²SCAN_eV": 0.28}], "in_r²SCAN": {"bader_charge_without_and_with_the_hole_e": [-0.01, 0.07], "correction_for_the_hole's_images_already_included_eV": 0.0}}, {"line": "Pt 4f7/2", "atom": "Pt4", "which_is": "surface Pt bonded to 9 Pt, and to Si of the species", "atoms_like_it_with_itself": 1, "bond_lengths_ang": {"Pt": "2.69 to 2.89", "species Si": [2.27]}, "height_over_the_clean_face's_outermost_heavy_atom_ang": 0.1, "binding_energy_eV": {"r²SCAN": 71.49, "RPBE": 71.42, "PBEsol": 71.38}, "shifts": [{"from": "the substrate's own line", "eV": {"r²SCAN": 0.43, "RPBE": 0.36, "PBEsol": 0.32}, "initial-state_part_in_r²SCAN_eV": 0.02, "final-state_part_in_r²SCAN_eV": 0.41}], "in_r²SCAN": {"bader_charge_without_and_with_the_hole_e": [-0.49, -0.35], "correction_for_the_hole's_images_already_included_eV": 0.0}}, {"line": "Pt 4f7/2", "atom": "Pt5", "which_is": "surface Pt bonded to H and 9 Pt", "atoms_like_it_with_itself": 5, "bond_lengths_ang": {"H": [1.84], "Pt": "2.69 to 2.84"}, "height_over_the_clean_face's_outermost_heavy_atom_ang": 0.0, "binding_energy_eV": {"r²SCAN": 70.93, "RPBE": 70.9, "PBEsol": 70.89}, "shifts": [{"from": "the substrate's own line", "eV": {"r²SCAN": -0.13, "RPBE": -0.16, "PBEsol": -0.18}, "initial-state_part_in_r²SCAN_eV": -0.33, "final-state_part_in_r²SCAN_eV": 0.2}], "in_r²SCAN": {"bader_charge_without_and_with_the_hole_e": [-0.02, 0.04], "range_of_the_like_atoms'_initial-state_shifts_from_this_one_eV": [-0.09, 0.01], "correction_for_the_hole's_images_already_included_eV": 0.0}}], "agreement_of_the_functionals": {"shifts_whose_sign_they_agree_on": 4, "shifts_whose_sign_they_disagree_on": 0, "other_shifts_within_0.1_eV_of_zero_in_one_or_more": 1, "their_mean_span": "0.14 eV, or 25% of the shifts' mean size"}, "clean_face's_top_atoms'_binding_energies_in_r²SCAN_eV": ["Pt bonded to 9 Pt, 0.0 Å deep: 70.72", "Pt bonded to 12 Pt, 2.3 Å deep: 71.01"], "structure": {"about": "In Å, with z along the outward normal. The atoms with lines are numbered, and the rest of the species and the slab's nearest atoms follow.", "cell_ang": [[11.102, 0.0, 0.0], [-5.551, 9.615, 0.0], [0.0, 0.0, 20.0]], "atoms": ["Si1 0.00 0.00 0.00", "Pt2 1.47 -0.80 -1.55", "Pt3 -6.81 -0.79 -1.59", "Pt4 -1.40 -0.82 -1.59", "Pt5 -5.44 1.67 -1.64", "H -0.01 0.00 1.48", "H -6.84 0.87 -0.76", "H 2.88 -1.63 -0.70", "Pt 0.07 1.68 -1.55", "Pt -4.09 -0.78 -1.68", "Pt -2.75 1.64 -1.70", "Pt -2.71 -3.18 -1.68", "Pt -4.09 4.04 -1.69", "Pt -5.46 -3.17 -1.70", "Pt 2.85 -3.22 -1.64", "Pt -8.23 1.69 -1.66", "Pt -6.86 4.06 -1.69", "Pt -4.10 2.43 -3.98", "Pt 0.05 -3.22 -1.69", "Pt -6.87 -2.36 -3.95", "Pt -5.49 0.03 -3.95", "Pt -2.69 0.03 -3.96", "Pt -1.31 -2.36 -3.96", "Pt -6.87 2.43 -3.97", "Pt 1.46 -2.36 -3.94", "Pt 2.84 0.03 -3.92", "Pt 0.08 0.04 -3.92", "H 0.06 3.32 -0.72"]}, "run_times": ["the ground state of a slab in VASP, in PBEsol and then RPBE and then r²SCAN (69 atoms): 1,421 s on 16 vCPUs (AMD EPYC).", "a core hole of a slab in VASP, in PBEsol and then RPBE and then r²SCAN, 5 runs (69 atoms): 1,043 to 2,065 s each on 16 vCPUs (AMD EPYC, Intel Xeon)."]}